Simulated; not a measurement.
{"material": "P6₃22 Ni₃N(10-11) on Pnma PtSi(011)", "family": "joints between two conductors", "design": {"substrate": "PtSi", "film": "Ni3N", "fit": 1}, "method": "One abrupt interface between two stoichiometric slabs in vacuum, at 0 K, with the film strained to the substrate. Indices are on the axes of each space group's standard setting. Each crystal was relaxed beforehand in r²SCAN+rVV10 in VASP. The learned potential PET-MAD ranked its faces and endings, and with D3 chose the arrangement, and but for magnetic metals and some other magnets set the film's thinning and inner displacements and each slab's far face, which DFT holds as they are. r²SCAN+rVV10 in our DFT code (PAW, 480 eV, dipole correction) relaxed up to 6 Å on each side of the interface, and the same atoms of each slab alone, for up to three pairs of endings. The values are those of the pair with the highest work of separation less the cost of its two cuts, which is the potential's less what the bare slabs gain in DFT.", "check_against_measurements": {"summary": "The works were compared with published values for 30 pairs. The 6 pairs of solid elements, whose values rest on estimated surface energies, were 0.27 J/m² off (root mean square), but the 24 of a metal on a carbide, nitride or boride, mostly measured as liquid drops and then raised by 28% (the median by which the solid metals' calculated surface energies exceed their liquids' measured surface tensions), were 1.3 J/m² too high on average, and their differences hardly beat predicting none (1.15 against 1.26 J/m²). The work functions of 41 faces, nearly all of elements, were 0.31 eV off, and 0.11 eV too low on average. Works between other compounds, and the distance, are unchecked. About a fifth of the library was added after this comparison: most of its magnets, ordered alloys and semimetals, every crystal of over 24 atoms, and those with Pr, Nd or a noble gas.", "properties": {"work of separation": {"bar": "missed, with an error in a change of 1.18 J/m², against a bar of 0.45 and 1.44 for predicting no change", "least_change_taken_as_resolved": "1.45 J/m²"}, "contact potential": {"bar": "missed, with an error in a change of 0.41 eV, against a bar of 0.30 and 0.82 for predicting no change", "least_change_taken_as_resolved": "0.45 eV"}}}, "warnings": ["Nothing tests how far the two crystals would react in time, or whether this interface could be grown. Other faces, endings or oxygen contents can give very different values."], "caution": "Some of these results are doubtful; see the notes after them.", "substrate": {"formula": "PtSi", "space_group": "Pnma", "lattice_lengths_A": [5.611, 3.606, 5.932], "face": "(011)", "cells_in_the_ending": 1, "outer_planes_before_relaxing": "Si₂, Pt₂ at 0.9 Å, Pt₂ at 1.2 Å, Si₂ at 2.1 Å", "on_the_relaxed_bare_face": "each element's outermost atom lies at a depth of 0.0 Å for Si and 0.9 Å for Pt", "bare_work_function_eV": 5.03}, "film": {"formula": "Ni3N", "space_group": "P6_322", "lattice_lengths_A": [4.57, 4.57, 4.228], "face": "(10-11)", "cells_in_the_ending": 1, "outer_planes_before_relaxing": "Ni, Ni at 0.5 Å, Ni at 1.0 Å, NiN at 1.6 Å", "on_the_relaxed_bare_face": "each element's outermost atom lies at a depth of 0.0 Å for Ni and 1.4 Å for N", "note": "The lattice lengths are the unstrained crystal's, and the bare levels the strained film's.", "bare_work_function_eV": 4.44}, "fit": "3 cells of Ni₃N(10-11) on 2 of PtSi(011), with [01-1-1] along [11-1], in 77.9 Å² and 160 atoms; the film is strained by +1.3% and −3.1% in the plane and +0.8% along its normal", "values": {"work_of_separation_J_per_m2": 3.95, "shortest_distance_across_A": 2.2, "contact_potential_eV": -0.59}, "standard_errors": {}, "definitions": {"work_of_separation_J_per_m2": "The energy to part the interface into two relaxed slabs, with the film still strained.", "shortest_distance_across_A": "The shortest distance between an atom of the substrate and one of the film.", "contact_potential_eV": "The film's work function less the substrate's, on the bare faces that join."}, "search": ["the learned potential PET-MAD, with D3's dispersion, relaxed 48 placings of 3 pairs of endings, and has a work of separation of 4.17 J/m² for this one", "PtSi ends, before relaxing and in one cell of its face, in Si₂, Pt₂ at 0.9 Å, Pt₂ at 1.2 Å, Si₂ at 2.1 Å", "Ni₃N ends, before relaxing and in one cell of its face, in Ni, Ni at 0.5 Å, Ni at 1.0 Å, NiN at 1.6 Å", "Ni₃N is chiral, and the search may have laid it in either hand"], "other_endings": ["in the same DFT with Ni₃N ending in Ni, Ni at 0.5 Å, NiN at 1.1 Å, NiN at 1.6 Å, which ranks 0.65 J/m² behind: contact potential −0.57 eV and work of separation 3.16 J/m², with a bare work function of 4.47 eV for Ni₃N and N–Si nearest across (its joined cell's furthest atom, of N, moved 0.53 Å)", "in the same DFT with Ni₃N ending in Ni, NiN at 0.6 Å, NiN at 1.1 Å, Ni at 1.4 Å, which ranks 1.04 J/m² behind: contact potential −0.39 eV and work of separation 2.77 J/m², with a bare work function of 4.64 eV for Ni₃N and Ni–Si nearest across (its joined cell's furthest atom, of Ni, moved 0.40 Å)"], "bonding": "shortest distance across 2.20 Å (Ni–Si, the film's atom first); contacts within 1.17 times their covalent radii and 0.7 Å of both atoms' shortest: Ni–Si 27.0 per nm² at 2.20–2.59 Å, Ni–Pt 23.1 per nm² at 2.54–3.02 Å", "structure": {"cell_A": [[5.611, 6.942, 0.0], [-5.611, 6.942, 0.0], [0.0, 0.0, 35.84]], "symbols": "Si Si Pt Pt Pt Pt Si Si Si Si Pt Pt Pt Pt Si Si Si Si Pt Pt Pt Pt Si Si Si Si Pt Pt Pt Pt Si Si Si Si Pt Pt Pt Pt Si Si Si Si Pt Pt Pt Pt Si Si Si Si Pt Pt Pt Pt Si Si Si Si Pt Pt Pt Pt Si Si Ni N Ni N Ni Ni Ni Ni Ni N Ni N Ni Ni Ni Ni Ni N Ni N Ni Ni Ni Ni Ni N Ni N Ni Ni Ni Ni Ni N Ni N Ni Ni Ni Ni Ni N Ni N Ni Ni Ni Ni Ni N Ni N Ni Ni Ni Ni Ni N Ni N Ni Ni Ni Ni Ni N Ni N Ni Ni Ni Ni Ni N Ni N Ni Ni Ni Ni Ni N Ni N Ni Ni Ni Ni Ni N Ni N Ni Ni Ni Ni", "substrate_atoms": 64, "positions_from_the_learned_potential_A": [[-0.97, 9.99, 6.59], [3.78, 6.52, 6.6], [-2.81, 8.59, 7.41], [-0.0, 12.06, 7.41], [2.85, 4.51, 7.64], [-0.05, 1.03, 7.64], [1.01, 3.09, 8.37], [1.79, 6.56, 8.37], [-1.03, 11.73, 9.53], [-1.77, 8.26, 9.52], [-2.81, 10.31, 10.39], [-0.0, 13.78, 10.4], [2.78, 6.26, 10.65], [0.02, 2.78, 10.66], [0.99, 4.84, 11.53], [-3.8, 8.31, 11.53], [4.59, 6.56, 12.6], [-1.81, 10.01, 12.6], [2.83, 5.12, 13.51], [-0.0, 8.63, 13.45], [-2.83, 8.05, 13.64], [0.07, 4.56, 13.72], [1.1, 6.64, 14.63], [1.8, 3.1, 14.67], [-0.88, 8.32, 15.78], [3.73, 4.73, 15.83], [-2.81, 6.82, 16.1], [0.08, 10.44, 16.41], [-2.79, 9.54, 16.74], [-0.02, 6.24, 16.63], [-3.99, 7.67, 18.18], [1.55, 5.02, 18.03], [-0.97, 3.05, 6.59], [-1.84, 6.52, 6.6], [2.8, 8.59, 7.41], [-0.0, 5.12, 7.41], [-2.77, 4.51, 7.64], [-0.05, 7.98, 7.64], [1.01, 10.03, 8.37], [-3.83, 6.56, 8.37], [-1.03, 4.79, 9.53], [3.84, 8.26, 9.52], [2.81, 10.31, 10.39], [-0.0, 6.84, 10.4], [-2.83, 6.26, 10.65], [0.02, 9.73, 10.66], [0.99, 11.78, 11.53], [1.81, 8.31, 11.53], [-0.97, 6.57, 12.6], [-1.78, 3.09, 12.58], [-2.78, 5.16, 13.37], [-0.03, 1.67, 13.49], [2.82, 8.04, 13.72], [-0.02, 11.52, 13.71], [-4.71, 6.61, 14.63], [1.76, 10.12, 14.5], [-0.94, 1.27, 15.81], [-1.66, 4.78, 15.53], [2.78, 6.82, 16.51], [0.07, 3.37, 16.38], [2.88, 9.78, 16.54], [0.02, 13.25, 16.92], [1.3, 9.33, 18.23], [-3.49, 4.95, 17.43], [-3.18, 7.09, 29.25], [-1.67, 3.37, 29.15], [-0.04, 4.01, 28.91], [-4.04, 5.58, 28.74], [-2.39, 4.85, 28.46], [0.84, 10.97, 28.01], [-1.5, 2.49, 27.51], [-3.91, 6.31, 26.98], [-0.7, 4.84, 26.57], [0.96, 10.21, 26.31], [-3.02, 4.09, 26.04], [-1.39, 3.27, 25.81], [0.25, 2.51, 25.55], [-2.16, 6.35, 25.11], [-4.52, 7.12, 24.61], [-1.26, 4.04, 24.12], [-3.68, 4.83, 23.67], [-2.03, 5.59, 23.41], [-0.39, 1.8, 23.15], [1.24, 10.21, 22.93], [2.89, 9.45, 22.65], [0.48, 4.03, 22.21], [-1.89, 4.79, 21.73], [1.38, 10.95, 21.24], [-1.05, 2.55, 20.7], [0.61, 3.29, 20.52], [-3.43, 6.43, 20.23], [-1.8, 5.54, 20.05], [-0.12, 4.84, 19.7], [-2.56, 3.96, 19.24], [0.91, 2.78, 18.75], [-1.84, 6.36, 18.43], [2.43, 9.41, 29.25], [3.94, 5.69, 29.15], [-0.04, 13.27, 28.91], [1.57, 7.9, 28.74], [3.22, 7.16, 28.46], [0.84, 6.35, 28.01], [-1.5, 11.75, 27.51], [1.71, 8.63, 26.98], [4.91, 7.16, 26.57], [0.96, 5.58, 26.31], [2.59, 6.4, 26.04], [4.22, 5.59, 25.81], [0.25, 11.76, 25.55], [3.45, 8.66, 25.11], [1.09, 9.43, 24.61], [4.35, 6.35, 24.12], [1.95, 7.14, 23.67], [3.6, 7.9, 23.39], [-0.39, 11.04, 23.16], [1.23, 5.58, 22.94], [2.89, 4.84, 22.67], [0.47, 13.29, 22.21], [3.76, 7.18, 21.67], [1.41, 6.33, 21.26], [-1.1, 11.82, 20.77], [0.59, 12.48, 20.55], [2.23, 8.72, 20.24], [3.91, 7.95, 19.91], [-0.08, 0.1, 19.67], [3.06, 6.46, 19.28], [0.56, 11.54, 18.92], [-1.25, 1.69, 18.25], [2.43, 4.78, 29.25], [-1.67, 8.0, 29.15], [-0.04, 8.64, 28.91], [1.57, 3.27, 28.74], [-2.39, 9.47, 28.46], [0.84, 1.72, 28.01], [-1.5, 7.12, 27.51], [1.71, 4.0, 26.98], [-0.7, 9.47, 26.57], [-4.65, 7.89, 26.31], [-3.02, 8.72, 26.04], [-1.39, 7.9, 25.81], [0.25, 7.14, 25.55], [-2.16, 10.98, 25.11], [1.09, 4.8, 24.61], [-1.26, 8.66, 24.12], [1.94, 2.51, 23.66], [-2.02, 10.22, 23.4], [-0.4, 6.4, 23.18], [-4.38, 7.91, 22.9], [-2.73, 7.15, 22.67], [0.46, 8.64, 22.3], [-1.92, 9.49, 21.7], [1.36, 1.73, 21.18], [-1.08, 7.11, 20.8], [0.6, 7.84, 20.64], [2.22, 4.22, 20.2], [-1.76, 10.31, 19.91], [-0.15, 9.4, 19.95], [-2.41, 8.69, 19.37], [0.7, 7.19, 18.9], [-1.81, 11.37, 18.27]], "relaxed_positions_A": [[-0.97, 9.99, 6.59], [3.78, 6.52, 6.6], [-2.81, 8.59, 7.41], [-0.0, 12.06, 7.41], [2.85, 4.51, 7.64], [-0.05, 1.03, 7.64], [1.01, 3.09, 8.37], [1.79, 6.56, 8.37], [-1.03, 11.73, 9.53], [-1.77, 8.26, 9.52], [-2.81, 10.31, 10.39], [-0.0, 13.78, 10.4], [2.78, 6.26, 10.65], [0.02, 2.78, 10.66], [0.99, 4.84, 11.53], [-3.8, 8.31, 11.53], [4.58, 6.59, 12.6], [-1.81, 10.05, 12.6], [2.83, 5.16, 13.5], [-0.02, 8.64, 13.45], [-2.84, 8.08, 13.65], [0.06, 4.59, 13.73], [1.1, 6.66, 14.64], [1.8, 3.14, 14.68], [-0.87, 8.36, 15.82], [3.74, 4.78, 15.84], [-2.79, 6.89, 16.12], [0.09, 10.46, 16.44], [-2.81, 9.61, 16.77], [0.01, 6.25, 16.65], [-4.0, 7.71, 18.17], [1.57, 5.0, 18.0], [-0.97, 3.05, 6.59], [-1.84, 6.52, 6.6], [2.8, 8.59, 7.41], [-0.0, 5.12, 7.41], [-2.77, 4.51, 7.64], [-0.05, 7.98, 7.64], [1.01, 10.03, 8.37], [-3.83, 6.56, 8.37], [-1.03, 4.79, 9.53], [3.84, 8.26, 9.52], [2.81, 10.31, 10.39], [-0.0, 6.84, 10.4], [-2.83, 6.26, 10.65], [0.02, 9.73, 10.66], [0.99, 11.78, 11.53], [1.81, 8.31, 11.53], [-0.98, 6.59, 12.6], [-1.78, 3.13, 12.6], [-2.8, 5.19, 13.39], [-0.03, 1.69, 13.48], [2.81, 8.06, 13.73], [-0.02, 11.54, 13.72], [-4.7, 6.65, 14.63], [1.75, 10.13, 14.52], [-0.94, 1.29, 15.84], [-1.66, 4.83, 15.56], [2.79, 6.86, 16.56], [0.06, 3.38, 16.39], [2.87, 9.83, 16.55], [0.06, 13.24, 16.9], [1.3, 9.34, 18.23], [-3.49, 4.99, 17.46], [-3.17, 7.11, 29.28], [-1.66, 3.39, 29.18], [-0.03, 4.02, 28.94], [-4.03, 5.6, 28.77], [-2.38, 4.86, 28.49], [0.85, 10.99, 28.04], [-1.49, 2.5, 27.54], [-3.9, 6.33, 27.01], [-0.69, 4.85, 26.59], [0.97, 10.22, 26.34], [-3.01, 4.1, 26.07], [-1.38, 3.28, 25.84], [0.26, 2.52, 25.58], [-2.15, 6.36, 25.14], [-4.51, 7.13, 24.64], [-1.25, 4.05, 24.15], [-3.66, 4.84, 23.69], [-2.02, 5.6, 23.43], [-0.39, 1.81, 23.17], [1.25, 10.22, 22.97], [2.9, 9.47, 22.66], [0.49, 4.05, 22.22], [-1.89, 4.81, 21.74], [1.37, 10.98, 21.27], [-1.03, 2.54, 20.7], [0.61, 3.31, 20.54], [-3.44, 6.41, 20.22], [-1.79, 5.55, 20.04], [-0.12, 4.86, 19.72], [-2.56, 3.98, 19.28], [0.88, 2.8, 18.77], [-1.86, 6.4, 18.44], [2.44, 9.42, 29.28], [3.95, 5.7, 29.18], [-0.03, 13.28, 28.94], [1.58, 7.91, 28.77], [3.23, 7.17, 28.49], [0.85, 6.36, 28.04], [-1.49, 11.76, 27.54], [1.72, 8.64, 27.01], [4.92, 7.17, 26.59], [0.97, 5.59, 26.34], [2.6, 6.42, 26.07], [4.23, 5.6, 25.84], [0.26, 11.78, 25.58], [3.46, 8.67, 25.14], [1.1, 9.45, 24.64], [4.36, 6.36, 24.15], [1.97, 7.15, 23.69], [3.61, 7.91, 23.41], [-0.39, 11.05, 23.18], [1.24, 5.59, 22.97], [2.89, 4.84, 22.69], [0.48, 13.32, 22.23], [3.75, 7.2, 21.69], [1.4, 6.34, 21.29], [-1.11, 11.83, 20.8], [0.57, 12.5, 20.58], [2.22, 8.73, 20.24], [3.89, 7.95, 19.9], [-0.08, 0.13, 19.7], [3.04, 6.46, 19.34], [0.57, 11.56, 18.96], [-1.25, 1.72, 18.26], [2.44, 4.79, 29.28], [-1.66, 8.02, 29.18], [-0.03, 8.65, 28.94], [1.58, 3.28, 28.77], [-2.38, 9.49, 28.49], [0.85, 1.73, 28.04], [-1.49, 7.13, 27.54], [1.72, 4.01, 27.01], [-0.69, 9.48, 26.59], [-4.64, 7.91, 26.34], [-3.01, 8.73, 26.07], [-1.38, 7.91, 25.84], [0.26, 7.15, 25.58], [-2.15, 10.99, 25.14], [1.1, 4.82, 24.64], [-1.25, 8.68, 24.15], [1.95, 2.52, 23.68], [-2.01, 10.22, 23.42], [-0.39, 6.41, 23.19], [-4.38, 7.93, 22.93], [-2.73, 7.16, 22.68], [0.48, 8.66, 22.3], [-1.9, 9.5, 21.72], [1.38, 1.74, 21.2], [-1.07, 7.12, 20.8], [0.59, 7.84, 20.64], [2.22, 4.21, 20.19], [-1.75, 10.33, 19.89], [-0.15, 9.4, 19.94], [-2.44, 8.71, 19.4], [0.72, 7.21, 18.91], [-1.77, 11.41, 18.3]], "largest_force_eV_per_A": 0.018}, "notes_on_the_results": {"warnings": ["The crystals have begun to react or mix, and the values include that. These atoms have lost at least half of their shortest bonds to their own crystal, and are bonded to the other: 1 Si of PtSi (from Pt to Ni)."]}, "run_times": ["structure search with the learned potential PET-MAD and D3 (160 atoms): 388 s on 16 vCPUs (AMD EPYC).", "r²SCAN+rVV10 relaxation of a slab in our DFT code, 7 runs (64 to 160 atoms): 71 to 320 s each on 16 vCPUs (AMD EPYC, Intel Xeon).", "r²SCAN+rVV10 single point of a slab in our DFT code, 7 runs (64 to 160 atoms): 54 to 710 s each on 16 vCPUs (AMD EPYC, Intel Xeon)."]}